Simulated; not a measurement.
{"formula": "Ba2Mg2As2O", "space_group": "C2/m", "property": "effective masses", "method": {"name": "r²SCAN without spin–orbit coupling or phonons, as the bare bands' conductivity masses, averaged over each edge's carriers at 300 K", "program": "The DFT code and BoltzTraP2 26.3.1", "known_error": "In our tests against HSE06 with spin–orbit coupling, r²SCAN's mean masses were 8% off for the electrons of 12 semiconductors and 13% off for the holes of nine, which were mostly too light."}, "notes": ["A carrier's mass is the harmonic mean over directions.", "The distance to the next band is the least at one k-point, among the states within 0.1 eV of the edge.", "Coordinates of k are in the reciprocal axes of the conventional cell.", "The remaining notes are on the crystal's structure and ground state.", "The gap in r²SCAN is typically 20 to 30% too narrow, by our tests."], "caution": "Some of these results are doubtful; see the notes after them.", "values": {"electron_mass_mₑ": 0.39, "electron_masses_by_direction_mₑ": {"along b": 0.23, "at 25° from [101]": 0.58, "at 5° from [10−1]": 0.67}, "electron_density_of_states_mass_mₑ": 0.43, "effective_density_of_conduction_states_at_300_K_per_cm3": 7.2e+18, "conduction_bottom_at": "zone-boundary point k = (1, 0, 0)", "distance_to_the_next_conduction_band_eV": 1.16, "hole_mass_mₑ": 0.9, "hole_masses_by_direction_mₑ": {"along b": 0.47, "at 3° from the normal to the ab plane": 1.4, "at 3° from a": 1.9}, "hole_density_of_states_mass_mₑ": 2.1, "effective_density_of_valence_states_at_300_K_per_cm3": 7.8e+19, "valence_top_at": "Γ", "distance_to_the_next_valence_band_eV": 0.01}, "structure": {"cell": {"a": 12.26, "b": 4.296, "c": 7.592, "beta": 122.08}, "sites": [["Ba", "4i", 0.4502, 0, 0.698], ["Mg", "4i", 0.181, 0, 0.0736], ["As", "4i", 0.189, 0, 0.723], ["O", "2a", 0, 0, 0]], "relaxed_in": "r²SCAN", "starting_structure": "a calculated one from the Open Quantum Materials Database"}, "ground_state": {"method": "r²SCAN", "program": "dft", "energy_above_hull_meV_per_atom": 56, "magnetic_order": "none"}, "notes_on_the_results": {"notes": ["HSE06 puts the valence top at zone-boundary point k = (1, 0, 0), so the holes' masses may differ from these."]}, "run_times": {"this_property": ["r²SCAN single point with band energies (7 atoms, 60 k-points, bands at 94 k-points): 19 s on 4 vCPUs (AMD EPYC).", "r²SCAN single point with band energies, 4 runs (7 atoms, 60 k-points): from 8 s (bands at 257 k-points) to 11 s (bands at 320 k-points) on 16 vCPUs (AMD EPYC), summing to 39 s.", "BoltzTraP2, band interpolation and Boltzmann transport (7 atoms, 3 bands, 616 irreducible k-points): 7 s on 4 vCPUs (AMD EPYC).", "Together these used 12 vCPU-minutes."]}}